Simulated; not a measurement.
{"formula": "Ba2WO5", "space_group": "Pnma", "property": "core-level binding energy in X-ray photoemission", "of": {"line": "Ba 3d5/2"}, "method": {"name": "HSE06 without the valence electrons' spin–orbit coupling, with a core electron taken out of one atom in a supercell of 64 atoms, and the valence electrons relaxed (ΔSCF)", "program": "dft", "known_error": "In our tests without moments, this calculation in HSE06 put 15 measured lines of elements past Ti too low by 0.4 to 2.8 eV, and in our runs it put the 3d lines of Ba and Cs about 5 eV below estimates that add r²SCAN's shift to the metal's measured line, so only differences between one element's crystals should be set against measurements."}, "notes": ["The hole leaves the supercell charged. The DFT code adds 0.48 eV for its periodic images, with the electrons' permittivity of 4.1 to 4.4 that it gives in r²SCAN.", "Counted from the valence band's top, an energy tells as much of that top as of the atom's charge, and a spectrum that is counted from the Fermi level would lie higher.", "The sites of Ba are numbered as the structure lists them, and a value without a site is the mean over its atoms.", "The energies are the calculation's own, with no measured line to set their scale. In the supercell, the DFT code's search for a lower state of the electrons was off. Satellites, vibrations and surfaces are left out.", "The remaining notes are on the crystal's structure and ground state.", "In a wide-gap oxide of Ti, V, Nb, Ta, Mo or W, the gap in r²SCAN is typically 0 to 15% below the measured edge of absorption, by our tests."], "values": {"binding_energy_from_the_valence_band_top_eV": 773.29, "binding_energy_from_the_valence_band_top_by_site_eV": {"Ba1": 773.18, "Ba2": 773.4}, "counted_from": "the valence band's top"}, "structure": {"cell": {"a": 7.422, "b": 5.736, "c": 11.533}, "sites": [["Ba", "4c", 0.0218, 0.25, 0.2143], ["Ba", "4c", 0.3229, 0.25, 0.9158], ["W", "4c", 0.322, 0.25, 0.5657], ["O", "4a", 0, 0, 0], ["O", "4c", 0.2251, 0.25, 0.4092], ["O", "4c", 0.4734, 0.25, 0.6947], ["O", "8d", 0.1768, 0.0103, 0.6143]], "relaxed_in": "r²SCAN", "starting_structure": "a calculated one from the Materials Project"}, "ground_state": {"method": "r²SCAN", "program": "dft", "energy_above_hull_meV_per_atom": 0, "magnetic_order": "none"}, "notes_on_the_results": {"notes": ["The same calculation in plain r²SCAN gives a mean of 776.91 eV. Part of that difference is the core's own, and alike in all of the element's crystals."]}, "run_times": {"this_property": ["HSE06 single point (32 atoms, 8 k-points): 58 s on 16 vCPUs (AMD EPYC).", "r²SCAN DFPT permittivity and Born charges with their ground state (32 atoms, 16 k-points, 72-point k-mesh for the field's response in a reduced basis): 10 min on 16 vCPUs (Intel Xeon).", "pydefect, image-charge correction: 3 s on 4 vCPUs (AMD EPYC).", "HSE06 ΔSCF core-level binding energy from a ground state and a spin-polarised core-hole run, 2 runs (64 atoms, 4 k-points): 12 min each on 16 vCPUs (AMD EPYC).", "r²SCAN single point (32 atoms, 8 k-points): 8 s on 4 vCPUs (AMD EPYC).", "r²SCAN ΔSCF core-level binding energy from a ground state and a spin-polarised core-hole run, 2 runs (64 atoms, 4 k-points): 32 to 41 s each on 16 vCPUs (AMD EPYC).", "Together these used 9.6 vCPU-hours."]}}